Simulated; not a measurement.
{"material": "amorphous Si₉₁Y₉ oxynitride with 17% N", "nominal_atomic_percent": {"N": 10.93, "O": 53.38, "Si": 32.48, "Y": 3.21}, "how_its_cells_were_made": "The learned potential PET-MAD-S 1.6 cooled 6 melts of about 100 atoms (starting temperature 4000 to 4400 K) at 87 to 96 K/ps, with its pressure corrected to DFT's, to 45% of their starting temperature, and then to 300 K in a few ps. VASP, in r²SCAN+rVV10 without spin, then relaxed each glass's atoms and volume at 0 K. Springs kept the hot anions from pairing. So fast a quench leaves more disorder than a real glass has, and the composition may really crystallise or unmix.", "cells": 6, "density": {"method": "The volume that VASP's r²SCAN+rVV10 gave after the learned potential's quench.", "known_error": "It was 4% from the measured density (root mean square) in 45 oxide glasses and dense films.", "g_per_cm3": 2.64}, "thermal_conductivity": {"method": "Calculated by the harmonic theory of Allen and Feldman, in r²SCAN+rVV10 without spin, by our plane-wave PAW DFT code. That relaxed each cell's atoms again at its volume, to 0.003 eV/Å, and found its force constants by perturbation theory, at 500 eV and Γ. They were interpolated to 4×4×4 wavevectors, with the long-ranged forces of the Born charges. A mode's diffusivity sums its couplings to the others by the heat flux, and we gave that sum's delta function a Gaussian's standard deviation of 1.5 to 1.6 meV, which is four spacings of the lower half of the modes. The modes have Bose–Einstein statistics, and the structure is frozen at every temperature. Anharmonicity, the long free paths of sound waves, any electrons' heat and a film's interfaces are left out.", "known_error": "It usually reads low, and it failed its check on films. For about 55 bulk oxide glasses at room temperature, it gave a median 0.8 of the measured value, and 0.65 to 1.1 for eight in ten. About a quarter of those were measured as diffusivities, which we multiplied by our own heat capacities. For 19 oxide and nitride films the median was 0.8 too, but that range was 0.5 to 1.6, and it predicted the changes between one laboratory's films no better than assuming none. In–Zn and In–Ga–Zn oxides read 0.45 to 0.75, and no oxide of Hf or Zr could be checked. Other temperatures are nearly unchecked, and the cold values can be much lower still, as Si₃N₄'s was at 100 K.", "numerical_tests": "In tests on three to fourteen oxide cells each, other k-points, a higher cutoff or HSE06 moved the value at 300 K by under 2%. Twice the atoms moved Al₂O₃'s by 2%, and SiO₂'s by −1 ± 8%. VASP's force constants, with our own sum, agreed within 3% in two cells.", "at_300_k_w_per_m_k": 0.905, "its_standard_error_over_the_cells": 0.02, "by_cell_at_300_k_w_per_m_k": {"1": 0.888, "2": 1.02, "3": 0.892, "4": 0.851, "5": 0.866, "6": 0.916}, "thermal_diffusivity_at_300_k_mm2_per_s": 0.507, "by_temperature_w_per_m_k": {"100 K": 0.419, "150 K": 0.603, "200 K": 0.735, "250 K": 0.832, "300 K": 0.905, "400 K": 1.01, "500 K": 1.07, "600 K": 1.11}}, "minimum_thermal_conductivity": {"method": "Cahill and Pohl's formula, for comparison, with the speeds of sound from Voigt's averages of VASP's r²SCAN+rVV10 elastic constants. For those a learned potential proposed how the ions follow a strain.", "known_error": "For about 75 oxides and nitrides, the value at 300 K was a median 1.0 times the measured one, and 0.7 to 1.6 for eight in ten. Such cells' Young's moduli average about a fifth under the measured ones, so the speeds are probably a tenth low.", "longitudinal_and_transverse_speeds_km_per_s": [6.46, 3.83], "at_300_k_w_per_m_k": 1.1, "at_high_temperature_w_per_m_k": 1.4}, "thermodynamics": {"method": "Our harmonic sums over the same r²SCAN+rVV10 modes of our DFT code, at constant volume.", "known_error": "They weren't checked against measurements. They leave out anharmonicity, expansion, the glass transition and the configurational entropy.", "heat_capacity_j_per_g_k": {"100 K": 0.231, "150 K": 0.371, "200 K": 0.49, "250 K": 0.591, "300 K": 0.676, "400 K": 0.804, "500 K": 0.891, "600 K": 0.95}, "vibrational_entropy_at_300_k_j_per_k_and_mole_of_atoms": 13.7, "zero_point_energy_mev_per_atom": 103.0}, "vibrations": {"method": "Our sums over the same harmonic r²SCAN+rVV10 modes and Allen–Feldman diffusivities of our DFT code, with the cells pooled. A participation ratio is 1 where all atoms share a mode's energy equally.", "known_error": "They weren't checked against measurements. In four cells of various glasses, VASP's wavenumbers agreed within about 5 cm⁻¹ (root mean square). So small a cell describes the lowest band poorly, and overstates a localised mode's participation ratio.", "columns": ["per cent of the modes", "their mean diffusivity in mm²/s", "per cent of the conductivity at 300 K", "their mean participation ratio at Γ", "per cent of the infrared intensity at Γ, by the Born charges of every cell"], "by_wavenumber_per_cm": {"0 to 100": [5.0, 0.914, 15.0, 0.32, 0.2], "100 to 200": [11.7, 0.701, 25.9, 0.42, 0.8], "200 to 300": [12.0, 0.584, 20.6, 0.46, 1.3], "300 to 400": [13.0, 0.484, 16.6, 0.49, 3.9], "400 to 500": [11.9, 0.367, 10.0, 0.46, 10.3], "500 to 600": [6.4, 0.298, 3.7, 0.38, 3.9], "600 to 700": [5.6, 0.3, 2.6, 0.33, 3.2], "700 to 800": [7.3, 0.266, 2.4, 0.29, 5.6], "800 to 900": [6.1, 0.16, 1.0, 0.22, 12.7], "900 to 1000": [5.2, 0.122, 0.5, 0.12, 17.1], "1000 to 1100": [7.9, 0.214, 0.9, 0.21, 28.3], "1100 to 1200": [5.9, 0.274, 0.7, 0.18, 9.9], "1200 to 1300": [1.8, 0.202, 0.1, 0.08, 2.3], "1300 to 1400": [0.1, 0.034, 0.0, 0.02, 0.3]}}, "dielectric_response": {"method": "Perturbation theory in r²SCAN+rVV10 by our DFT code, on a shifted 2×2×2 mesh, with the ions' part from the harmonic modes at Γ. One soft mode can dominate that part in a cell, so these are medians over every cell.", "known_error": "These weren't themselves checked against measurements. In 356 oxide cells both constants were a median 2% above those of a method in VASP, whose static constant erred by about 25% against measured oxides. That one was 1.6 to 1.8 times too high for five of nine films with much La or Zr, and only 0.4 to 0.6 of the four highest measured constants, those of Nb₂O₅, SrTa₂O₆, LaLuO₃ and a bismuth borate.", "electronic_dielectric_constant": 2.6, "static_dielectric_constant": 5.62, "mean_born_charges_e": {"N": -2.07, "O": -1.75, "Si": 3.22, "Y": 3.35}}, "run_times": ["r²SCAN+rVV10 relaxation, perturbation theory with a field and Allen–Feldman sums in our DFT code, 6 runs (98 to 101 atoms): 391 to 898 s each on 16 vCPUs (AMD EPYC)."]}